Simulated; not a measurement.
{"reaction": "[CrCl₃(H₂O)₃] + Cl⁻ ⇌ [CrCl₄(H₂O)₂]⁻ + H₂O", "what": "Binding of Cl⁻, to give Cr(III) with 4 × chloride, at a net charge of −1", "ligand": {"name": "chloride", "as_a_neutral_molecule": "HCl", "SMILES_without_its_movable_protons,_and_with_its_donors_numbered": "[Cl-:1]"}, "about": "An equilibrium in water at 25 °C and infinite dilution, of the sort that decides what wet etches, cleans and polishes dissolve and keep in solution. A complex here has one central atom, and is given in its lowest form found, with whatever number of bound waters that has. Ions and ligands are crossed to fill series, so many of these species would really precipitate, polymerise or react further, or form too slowly to be seen, and none of that is considered.", "series": ["Binding of Cl⁻, to give M(III) with 4 × chloride, at a net charge of −1", "Binding of L, with a charge of −1, to give Cr(III) with 4 × L, at a net charge of −1", "Binding of Cl⁻, to give Cr(III) with n × chloride, at a net charge of +3 − n"], "method": {"solvent": "There are two models of the water, both inside a continuum. The fuller one gives each solute 12 explicit outer waters, beyond any that are bound to its centre. The other has no outer waters. The continuum has no hydrogen bonds, and hydrates small or highly charged ions too weakly, so without outer waters a reaction that neutralises charge is often too favourable by many powers of ten.", "structures": "The learned potential OrbMol-v2, with a cheap continuum and corrections from DFT, searched the number of bound waters, the donors, the protons' places, the shape and the conformation. The lowest forms were then relaxed in B3LYP-D4 by PySCF, in C-PCM water with SMD's radii, with def2-SVP on H to F, def2-TZVP on heavier atoms (less the main groups' f functions), and diffuse functions on N, chalcogens and halogens. They were ranked by their free energy in ωB97M-V, the main method, less 8 kJ/mol for each bound water, which is our estimate of its gain from outer waters. The lowest was given outer waters, as were any close second and any likely form with one or two more bound waters, which may last only among outer ones. The lowest of those was then taken, by that method and the potential's vibrations, or by DFT's own where those were in doubt. It's used in every method. The model with no outer waters uses the form from which that cluster was begun, which needn't be its own lowest. Except under its clusters, a species is described below as it is with no outer waters.", "outer_waters": "The learned potential searched about 250 arrangements of the outer waters on that form, and B3LYP-D4 relaxed the whole of the likeliest cluster in which the solute keeps its protons and ligands. Its vibrations are from one-sided differences of DFT's forces, less the potential's estimate of their anharmonic error. A solute X has the chemical potential of X(H₂O)₁₂, less that of (H₂O)₁₂ at a twelfth of the liquid's concentration. One minimum so stands for the liquid's many arrangements. Bound waters may come off as it relaxes, which leaves more than 12 outer ones, and those further ones are subtracted at water's own chemical potential. The solute's conformation isn't searched again among the waters, so it may keep an inner hydrogen bond that they would really open. A free ligand, or an ion with only water's ligands, usually has the mean of two or three independent searches. Any CCSD(T) value with outer waters is ωB97M-V's, plus what CCSD(T) changes in the reaction without them, in which each proton is for this counted as H₃O⁺ less H₂O. There is none if a species has another form among the waters.", "free_energies": "All methods share the terms for nuclear motion: a rigid rotor with B3LYP-D4's unscaled harmonic vibrations, from differences of its forces, with Grimme's free-rotor entropy for modes under about 100 cm⁻¹. Small imaginary wavenumbers, which waters' nearly free turns often give, count as real. The terms include the spin's multiplicity and the symmetry number, which for a complex and its clusters is that of its donors on the nearest ideal polyhedron, halved if it's chiral and its ligand isn't. A linear complex has the whole molecule's, if that is larger. Other forms, conformers and orbital degeneracy aren't counted. Solutes are at 1 mol/L, and water is the pure liquid.", "stand_ins": "So it searched again, with a closed-shell element standing in for the centre, for the forms and outer waters of [CrCl₄(H₂O)₂]⁻. DFT relaxed both results with the real element, and the second was taken if it was clearly lower or a new form.", "energies": "Final energies are single points by PySCF, in the def2-TZVPD basis with density fitting, in SMD's continuum of water at 25 °C, with SMD18's radii for Br and I and at least 2 Å for each metal. Elements past Kr have def2's scalar-relativistic core potentials, and there is no other relativity, no spin–orbit coupling and no counterpoise correction. The second continuum is C-PCM, with 1.2 times the van der Waals radii (1.32 Å for H, and at least 2.4 Å for metals) and no surface tensions. The values in a vacuum are on the same structures. There most ions with two or more negative charges don't bind their last electrons, which only the basis holds in. Open shells are unrestricted. Several fillings of the centre's open shell were tried where its levels lie close.", "water": "With outer waters, a water molecule's chemical potential is the step from (H₂O)₁₂ to (H₂O)₁₃, by the means of about 16 searches of each. Without them, it's that of one molecule in the continuum, at 55.34 mol/L.", "properties": "Charges, spins and Wiberg's bond orders are of ωB97M-V's orbitals in SMD, in intrinsic atomic orbitals that are built on the free atoms' Hartree–Fock orbitals. The frontier levels are that calculation's too, where the lowest empty one is often a diffuse state, and the dipole is about the centre of mass.", "tests": "Of 464 species that were searched again with twice the starts, 13 came out over 14 kJ/mol lower with outer waters, which is 2.5 powers of ten in a constant, and 13 as much higher. The largest fall was 25 kJ/mol. Of 925 searches of outer waters on ions that had several, 1 ended over 25 kJ/mol above their middle one, or the lower of two. Such a stray is left out, but wouldn't be noticed in a complex with a ligand, which nearly always has only one. In 189 reactions with no outer waters, ωB97M-V/def2-QZVPPD was 2.9 kJ/mol from the main method on average (4.2% of their free energies' mean size). In 189 reactions with no outer waters, ωB97M-V by Psi4 was 0.9 kJ/mol from the main method on average (1.3% of their free energies' mean size).", "runs": "The runs below include those on rival forms, whose warnings needn't apply to the forms that are used."}, "results": [{"model": "with 12 outer waters", "equation": "[CrCl₃(H₂O)₃] + Cl⁻ ⇌ [CrCl₄(H₂O)₂]⁻ + H₂O", "known_error": "Against 553 binding constants that were measured, or follow from measured constants, ωB97M-V's values with 12 outer waters were 2.5 powers of ten off on average (50% of their mean size), with a mean error of +1.8. The other methods' average misses were: PBE0-D3(BJ) 3.3, r²SCAN-D4 2.9, CCSD(T) 2.5 (on 131). Between like-charged cases that differ only in the ion or the ligand, the 2741 changes were off by 67% of their measured mean size, and 92% of the 1754 of a power of ten or more had the right sign. Within one oxidation state, the 2708 changes were off by 67% of their measured mean size, and 92% of the 1736 of a power of ten or more had the right sign. The check of ωB97M-V, whose marks were 2 powers of ten, 50% and 85%, was missed. For the 270 with a ligand that we class, like this one, as binding by one donor, the mean error was +0.3, with a standard deviation of 1.9. For the 16 with this case's charges, the mean error was −0.1, with a standard deviation of 2.0. For the 16 with this ion, the mean error was +0.8, with a standard deviation of 3.0. For the 39 with this ligand, the mean error was −1.0, with a standard deviation of 2.0.", "scatter": "Independent searches of one solute's outer waters scatter by about 6 kJ/mol, which here is a standard deviation of about 1.5 in the value.", "log₁₀ K of binding": {"ωB97M-V": -2.5, "PBE0-D3(BJ)": -2.8, "r²SCAN-D4": -3.6}, "agreement": "The 3 methods agree in sign, and span 1.1, or 44% of ωB97M-V's value. They share the structures and the model of the water, whose errors aren't in that spread."}, {"model": "with no outer waters", "equation": "[CrCl₃(H₂O)₃] + Cl⁻ ⇌ [CrCl₄(H₂O)₂]⁻ + H₂O", "known_error": "Against 553 binding constants that were measured, or follow from measured constants, ωB97M-V's values with no outer waters were 9.3 powers of ten off on average (185% of their mean size), with a mean error of +9.3. The other methods' average misses were: PBE0-D3(BJ) 10.0, r²SCAN-D4 10.1, LC-ωPBE-D3(BJ) 10.4, CCSD(T) 9.1 (on 188). Between like-charged cases that differ only in the ion or the ligand, the 2741 changes were off by 121% of their measured mean size, and 93% of the 1754 of a power of ten or more had the right sign. Within one oxidation state, the 2708 changes were off by 120% of their measured mean size, and 93% of the 1736 of a power of ten or more had the right sign. The check of ωB97M-V, whose marks were 2 powers of ten, 50% and 85%, was missed. For the 270 with a ligand that we class, like this one, as binding by one donor, the mean error was +6.9, with a standard deviation of 5.1. For the 16 with this case's charges, the mean error was +8.7, with a standard deviation of 4.2. For the 16 with this ion, the mean error was +14.1, with a standard deviation of 9.2. For the 39 with this ligand, the mean error was +8.3, with a standard deviation of 4.2.", "log₁₀ K of binding": {"ωB97M-V": 3.3, "PBE0-D3(BJ)": 3.8, "r²SCAN-D4": 3.8, "LC-ωPBE-D3(BJ)": 3.6}, "agreement": "The 4 methods agree in sign, and span 0.5, or 15% of ωB97M-V's value. They share the structures and the model of the water, whose errors aren't in that spread.", "in_another_continuum": {"ωB97M-V in C-PCM": 2.2}}], "free_energy's_parts_kJ_per_mol": {"ωB97M-V energy in a vacuum": -92.2, "ωB97M-V SMD solvation": 75.2, "B3LYP-D4 nuclear motion, with spin and symmetry": -1.8, "total with no outer waters": -18.8, "ωB97M-V change to the model with outer waters": 33.1, "total with 12 outer waters": 14.3}, "species": [{"species": "[CrCl₃(H₂O)₃]", "spin": "quartet", "spins_tried": ["quartet"], "ωB97M-V_⟨S²⟩": 3.782, "coordination_number": 6, "shape": "octahedral", "opposite_each_other": ["Cl and Cl", "Cl and H₂O", "H₂O and H₂O"], "bonds_to_the_centre": [{"donor": "Cl", "B3LYP-D4_lengths_Å": [2.308, 2.332, 2.334], "ωB97M-V_bond_orders": [0.61, 0.53, 0.52]}, {"donor": "H₂O", "B3LYP-D4_lengths_Å": [2.045, 2.048, 2.09], "ωB97M-V_bond_orders": [0.32, 0.32, 0.26]}], "ωB97M-V_charges_e": {"Cr": 1.33, "Cl, on average": -0.61, "H₂O, on average": 0.17}, "ωB97M-V_spin_on_the_centre": 2.95, "most_positive_proton": {"on": "O", "ωB97M-V_charge_e": 0.442, "B3LYP-D4_bond_length_Å": 0.973}, "ωB97M-V_levels_eV": {"highest filled": -9.75, "lowest empty": -0.406}, "ωB97M-V_dipole_D": 9.68, "ωB97M-V_SMD_solvation_energy_kJ_per_mol": -135.2, "B3LYP-D4_zero_point_energy_kJ_per_mol": 205.5, "symmetry_number": 2, "searched": {"relaxations by the learned potential": 352, "constitutions ranked by DFT": 10, "forms that DFT began to relax": 8}, "its_clusters_with_outer_waters": [{"hydrogen_bonds_given_to_the_outer_waters": 6, "hydrogen_bonds_taken_from_them": 7, "ωB97M-V_charge_on_them_e": 0.35, "B3LYP-D4_bonds_to_the_centre_Å": {"Cl": [2.333, 2.375, 2.378], "H₂O": [2.018, 2.034, 2.059]}, "ωB97M-V_chemical_potential_less_that_with_no_outer_waters_kJ_per_mol": -25.0}]}, {"species": "Cl⁻", "spin": "singlet", "ωB97M-V_most_negative_donor's_charge_e": -1.0, "ωB97M-V_levels_eV": {"highest filled": -8.9, "lowest empty": 2.17}, "ωB97M-V_dipole_D": 0.0, "ωB97M-V_SMD_solvation_energy_kJ_per_mol": -269.7, "B3LYP-D4_zero_point_energy_kJ_per_mol": 0.0, "symmetry_number": 1, "its_clusters_with_outer_waters": [{"hydrogen_bonds_given_to_the_outer_waters": 0, "hydrogen_bonds_taken_from_them": 4, "ωB97M-V_charge_on_them_e": -0.25, "ωB97M-V_chemical_potential_less_that_with_no_outer_waters_kJ_per_mol": -32.2}, {"hydrogen_bonds_given_to_the_outer_waters": 0, "hydrogen_bonds_taken_from_them": 4, "ωB97M-V_charge_on_them_e": -0.27, "ωB97M-V_chemical_potential_less_that_with_no_outer_waters_kJ_per_mol": -30.5}, {"hydrogen_bonds_given_to_the_outer_waters": 0, "hydrogen_bonds_taken_from_them": 4, "ωB97M-V_charge_on_them_e": -0.26, "ωB97M-V_chemical_potential_less_that_with_no_outer_waters_kJ_per_mol": -31.9}]}, {"species": "[CrCl₄(H₂O)₂]⁻", "spin": "quartet", "spins_tried": ["quartet"], "ωB97M-V_⟨S²⟩": 3.789, "coordination_number": 6, "shape": "octahedral", "opposite_each_other": ["Cl and Cl", "Cl and H₂O", "Cl and H₂O"], "bonds_to_the_centre": [{"donor": "Cl", "B3LYP-D4_lengths_Å": [2.326, 2.326, 2.364, 2.365], "ωB97M-V_bond_orders": [0.59, 0.59, 0.49, 0.49]}, {"donor": "H₂O", "B3LYP-D4_lengths_Å": [2.111, 2.113], "ωB97M-V_bond_orders": [0.25, 0.25]}], "ωB97M-V_charges_e": {"Cr": 1.25, "Cl, on average": -0.63, "H₂O, on average": 0.14}, "ωB97M-V_spin_on_the_centre": 2.98, "most_positive_proton": {"on": "O", "ωB97M-V_charge_e": 0.43, "B3LYP-D4_bond_length_Å": 0.972}, "ωB97M-V_levels_eV": {"highest filled": -9.483, "lowest empty": -0.153}, "ωB97M-V_dipole_D": 14.41, "ωB97M-V_SMD_solvation_energy_kJ_per_mol": -298.9, "B3LYP-D4_zero_point_energy_kJ_per_mol": 143.2, "symmetry_number": 2, "searched": {"relaxations by the learned potential": 704, "constitutions ranked by DFT": 20, "forms that DFT began to relax": 22}, "B3LYP-D4_harmonic_wavenumbers_cm⁻¹": "60 109 115 118 142 146 163 185 189 199 216 235 268 303 308 346 349 470 536 640 688 1552 1558 3719 3721 3800 3801", "B3LYP-D4_atoms_Å": "Cr 0.000 0.000 0.000; Cl -0.601 2.116 0.756; Cl -1.606 -0.029 -1.683; Cl 1.737 0.782 -1.403; Cl -1.336 -1.165 1.565; O 0.654 -1.919 -0.589; O 1.501 -0.093 1.484; H 0.574 -2.589 0.112; H 1.425 -0.861 2.075; H 1.580 -1.937 -0.883; H 2.399 -0.120 1.113", "its_clusters_with_outer_waters": [{"hydrogen_bonds_given_to_the_outer_waters": 4, "hydrogen_bonds_taken_from_them": 7, "ωB97M-V_charge_on_them_e": 0.04, "B3LYP-D4_bonds_to_the_centre_Å": {"Cl": [2.366, 2.383, 2.394, 2.399], "H₂O": [2.011, 2.022]}, "ωB97M-V_chemical_potential_less_that_with_no_outer_waters_kJ_per_mol": -32.6}], "the_first_cluster's_B3LYP-D4_atoms_Å": "Cr 0.000 0.000 0.000; Cl -0.395 2.267 0.550; Cl -1.225 0.199 -2.047; Cl 2.037 0.589 -1.123; Cl -1.916 -0.725 1.218; O 0.339 -1.947 -0.428; O 1.048 -0.262 1.696; H -0.039 -2.629 0.187; H 1.167 -1.196 2.040; H 1.287 -2.212 -0.601; H 1.909 0.215 1.797; O -0.870 0.357 4.157; H -0.185 1.038 3.965; H -1.171 0.065 3.274; O -1.142 -4.132 -2.782; H -0.497 -3.460 -3.102; H -1.807 -3.598 -2.288; O 0.292 -1.925 5.126; H -0.108 -1.065 4.831; H 0.958 -1.681 5.786; O 1.334 -2.676 2.732; H 0.987 -2.502 3.644; H 0.672 -3.240 2.271; O -2.929 -2.441 -1.453; H -2.501 -1.604 -1.733; H -2.807 -2.424 -0.488; O 3.280 1.253 1.805; H 3.257 1.321 0.830; H 4.113 0.798 2.005; O 2.899 -2.477 -0.918; H 3.057 -1.529 -1.087; H 3.295 -2.644 -0.025; O -0.488 -3.974 1.132; H -0.362 -4.701 0.463; H -1.434 -3.952 1.341; O -0.019 -5.689 -0.873; H -0.485 -6.538 -0.881; H -0.423 -5.159 -1.613; O 0.962 2.386 3.420; H 0.526 2.439 2.542; H 1.848 2.050 3.198; O 0.586 -2.045 -3.575; H 0.102 -1.327 -3.116; H 1.380 -2.176 -3.033; O 3.819 -2.943 1.622; H 2.971 -2.851 2.120; H 4.375 -2.214 1.936"}], "run_times": ["a search by a learned potential (OrbMol-v2, with a cheap continuum), with single points by B3LYP-D4 in C-PCM water in PySCF, 3 runs (3 to 16 atoms): 18 to 134 s each on 8 vCPUs (AMD EPYC, Intel Xeon).", "relaxation of the likeliest forms by B3LYP-D4 in C-PCM water, in PySCF, 5 runs (11 to 14 atoms): 298 to 601 s each on 8 vCPUs (AMD EPYC).", "a search by a learned potential (OrbMol-v2, with a cheap continuum), with single points and forces by B3LYP-D4 in C-PCM water in PySCF, 2 runs (13 to 14 atoms): 186 to 203 s each on 8 vCPUs (AMD EPYC).", "relaxation of the likeliest forms by B3LYP-D4 in C-PCM water, in PySCF (3 atoms): 17 s on 4 vCPUs (AMD EPYC).", "vibrations by B3LYP-D4 in C-PCM water, in PySCF (3 atoms): 5 s on 4 vCPUs (AMD EPYC).", "def2-TZVPD single points in PySCF, in four functionals in SMD water, and in ωB97M-V also in C-PCM and a vacuum, 9 runs (1 to 13 atoms): 9 to 510 s each on 4 vCPUs (AMD EPYC).", "vibrations by B3LYP-D4 in C-PCM water, in PySCF, 2 runs (11 to 13 atoms): 195 to 226 s each on 16 vCPUs (AMD EPYC, Intel Xeon).", "a search of outer waters by a learned potential (OrbMol-v2, with a cheap continuum), 5 runs (37 to 49 atoms): 419 to 781 s each on 32 vCPUs (AMD EPYC, Intel Xeon).", "relaxation with outer waters by B3LYP-D4 in C-PCM water, in PySCF, 6 runs (37 to 49 atoms): 310 to 1,916 s each on 16 vCPUs (AMD EPYC, Intel Xeon).", "vibrations with outer waters by B3LYP-D4 in C-PCM water, in PySCF, 9 runs (37 to 49 atoms): 642 to 2,385 s each on 32 vCPUs (AMD EPYC, Intel Xeon).", "def2-TZVPD single points in PySCF, in three functionals in SMD water, 2 runs (47 to 49 atoms): 1,508 to 1,851 s each on 16 vCPUs (AMD EPYC, Intel Xeon).", "single point by B3LYP-D4 in C-PCM water, in PySCF (1 atoms): 11 s on 4 vCPUs (AMD EPYC).", "def2-TZVPD single points in PySCF, in three functionals in SMD water, 3 runs (37 atoms): 535 to 639 s each on 8 vCPUs (AMD EPYC, Intel Xeon).", "a search by a learned potential (OrbMol-v2, with a cheap continuum and a closed-shell stand-in for the centre), with single points and forces by B3LYP-D4 in C-PCM water in PySCF, 2 runs (11 atoms): 166 to 172 s each on 8 vCPUs (AMD EPYC).", "a search of outer waters by a learned potential (OrbMol-v2, with a cheap continuum), with a closed-shell stand-in for the centre (47 atoms): 1,082 s on 32 vCPUs (AMD EPYC)."]}